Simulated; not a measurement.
{"formula": "BaSb2F8", "space_group": "C2/m", "property": "Bader charges", "method": {"name": "r²SCAN+rVV10, with Bader's analysis of the density", "program": "our DFT code", "known_error": "In our tests on over 100 crystals, our DFT code's and VASP's mean charges of an element differed by 0.01 e in the median, and by about 0.3 e at most, in perchlorates, where our DFT code's match a calculation with all the electrons."}, "notes": ["A Bader charge is not an oxidation state: in a salt it's usually smaller, and in an alloy it also counts how the atoms share the space.", "Our own script averages the atoms' charges, and gives any maximum of the density on a bond between two like atoms of a non-metal or metalloid to those atoms.", "The values leave out spin–orbit coupling.", "The remaining notes are on the crystal's structure and ground state.", "The gap of a halide in r²SCAN+rVV10 is typically 25 to 35% too narrow, by our tests."], "caution": "The crystal's structure or ground state is in some doubt; see the notes after the results.", "structure": {"cell": {"a": 11.648, "b": 6.778, "c": 4.366, "beta": 100.46}, "sites": [["Ba", "2a", 0, 0, 0], ["Sb", "4i", 0.3399, 0, 0.518], ["F", "4i", 0.2313, 0, 1.1137], ["F", "4i", 0.4524, 0, 0.2225], ["F", "8j", 0.1234, 0.1975, 0.5347]], "relaxed_in": "r²SCAN+rVV10", "starting_structure": "a calculated one from the Alexandria database"}, "values": {"mean_charges_e": {"Ba": 1.78, "Sb": 2.24, "F": -0.78}, "mean_basin_volumes_Å3": {"Ba": 25.3, "Sb": 16.8, "F": 13.8}}, "ground_state": {"method": "r²SCAN+rVV10", "program": "our DFT code", "energy_above_hull_meV_per_atom": 43, "magnetic_order": "none"}, "notes_on_the_results": {"notes": ["The remaining notes are on the crystal's structure and ground state.", "The crystal's relaxation moved far from the starting structure.", "The crystal's strongest bonds, judged by their lengths, formed layers before its relaxation, and now form a three-dimensional network."]}, "run_times": {"this_property": ["Our DFT code, r²SCAN+rVV10 single point with Bader charges (11 atoms, 243 k-points): 7 s on 16 vCPUs (AMD EPYC)."]}}